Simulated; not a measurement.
{"formula": "La2AgSb", "space_group": "P4/mmm", "property": "relaxed structure and formation energy", "method": {"name": "r²SCAN+rVV10", "program": "dft"}, "notes": ["A learned potential took the relaxation's first steps, and DFT finished it. No distortion of lower symmetry was looked for, except any that an order of spins or orbitals brings, so the crystal may be unstable against one.", "The values with spin–orbit coupling rest on a further run, with no atom moved and the spins started along c. All the others leave it out.", "The hull is built from a list of measured and predicted phases of these elements, in the same method. Most of those were relaxed by a learned potential and then loosely by DFT, which in a few left the potential's cell as it was.", "In our tests the cohesive energies of 22 transition metals missed by 0.4 eV per atom on average, and a compound carries its elements' errors in proportion.", "The states at the Fermi level are averaged over about 0.1 eV.", "The formation energy is relative to double hcp La, fcc Ag and rhombohedral Sb.", "Our list of phases has no other structure of this formula, so none was compared."], "caution": "Some of these results are doubtful; see the notes after them.", "structure": {"cell": {"a": 5.294, "c": 4.111}, "sites": [["La", "2e", 0, 0.5, 0.5], ["Ag", "1a", 0, 0, 0], ["Sb", "1c", 0.5, 0.5, 0]], "relaxed_in": "r²SCAN+rVV10", "before_relaxation": {"source": "a calculated one from the Alexandria database", "space_group": "P4/mmm", "cell": {"a": 5.338, "c": 4.106}, "sites": [["La", "2e", 0, 0.5, 0.5], ["Ag", "1a", 0, 0, 0], ["Sb", "1c", 0.5, 0.5, 0]]}}, "values": {"formation_energy_eV_per_atom": -0.786, "energy_above_hull_meV_per_atom": 111, "cohesive_energy_eV_per_atom": 4.39, "band_gap_eV": 0.0, "states_at_fermi_level_per_eV_per_atom": 0.68, "unenhanced_sommerfeld_coefficient_mJ_per_K2_per_mol_of_atoms": 1.59, "density_g_per_cm3": 7.31, "volume_Å3_per_atom": 28.8, "magnetic_order": "ferromagnetic", "kind_of_order_is_decided_in_this_method": false, "net_moment_μB_per_formula_unit": 0.85, "formation_energy_with_spin_orbit_eV_per_atom": -0.787, "band_gap_with_spin_orbit_eV": 0.0, "states_at_fermi_level_with_spin_orbit_per_eV_per_atom": 0.68, "dimensions_of_bonding": 3, "is_polar": false, "nearest_neighbours_Å": {"La–Ag": 3.35, "La–Sb": 3.35}, "neighbours": {"La": "4 Ag at 3.35 Å, 4 Sb at 3.35 Å and 4 La at 3.74 Å", "Ag": "8 La at 3.35 Å", "Sb": "8 La at 3.35 Å"}, "shortest_distances_of_other_pairs_Å": {"Ag–Sb": 3.74}, "lowest_mixture_of_other_formulas": [{"formula": "La4Sb3", "space_group": "I-43d", "share_of_atoms": 0.438, "formation_energy_eV_per_atom": -1.338, "structure_is_from": "the Materials Project"}, {"formula": "LaAg2", "space_group": "Imma", "share_of_atoms": 0.375, "formation_energy_eV_per_atom": -0.283, "structure_is_from": "the Materials Project"}, {"formula": "La2Sb", "space_group": "I4/mmm", "share_of_atoms": 0.188, "formation_energy_eV_per_atom": -1.091, "structure_is_from": "the Materials Project"}], "energy_above_that_mixture_meV_per_atom": 111}, "notes_on_the_results": {"notes": ["The magnetic order is undecided, since the lowest states are too close to rank with confidence. DFT often gives a metal weak moments that the real one lacks, so this one's may not be real."], "on_the_method": {"known_error": "On compounds with a large volume per atom in our tests, it missed measured formation enthalpies by 0.06 eV per atom and volumes by 1.7% on average. Its competing phases and elements may have used any of our builds. Put on one zero, their energies agreed within 0.13 meV per atom in nine of ten, but about one magnetic run in fifty ended in another state."}}, "run_times": {"relaxation_and_ground_state": ["The learned potential PET-MAD, first guess at the structure, which DFT may not use (4 atoms): 9 s on 4 vCPUs (AMD EPYC).", "r²SCAN+rVV10 single point, 9 runs: from 6 s (4 atoms, 300 k-points, light settings) to 42 s (8 atoms, 160 k-points, spin-polarised, light settings) on 4 vCPUs (Intel Xeon), summing to 3.1 min.", "r²SCAN+rVV10 single point, 2 runs (8 atoms, spin-polarised): 12 s (192 k-points, light settings) and 45 s (968 k-points) on 16 vCPUs (Intel Xeon).", "r²SCAN+rVV10 relaxation, 3 runs (4 atoms, spin-polarised): from 10 s (300 k-points, 4 steps) to 40 s (1,782 k-points, 5 steps) on 16 vCPUs (Intel Xeon), summing to 86 s.", "r²SCAN+rVV10 single point with band energies (4 atoms, 1,936 k-points, bands at 194 k-points, spin-polarised): 29 s on 16 vCPUs (AMD EPYC).", "r²SCAN+rVV10 single point with density of states (4 atoms, 1,372 k-points, spin-polarised): 27 s on 16 vCPUs (Intel Xeon).", "r²SCAN+rVV10+SOC single point with density of states (4 atoms, 1,372 k-points): 65 s on 16 vCPUs (Intel Xeon).", "Together these used 83 vCPU-minutes."]}}